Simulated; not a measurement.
{"series": "on amorphous InGaZnO₄ with 6.9 OH per nm²: first MMe₃ binds at O–H and loses Me as CH₄; and in this step H₂O replaces the grafted group's Me with OH, releasing CH₄", "what_changes": "the central atom M", "about": "These values are gathered from the members' own records, and the series may have further members that aren't given here. A pair of members is compared in the methods that have both. The methods disagree on it if two put it in opposite orders, each by more than any stated margin, and it's otherwise too close to tell if one is within that margin. Signs are counted likewise. A percentage is null where the mean size is within the margin. Agreement between methods doesn't show that they're right.", "quantities": [{"quantity": "the barrier from the lowest earlier minimum on the surface to the saddle, in eV", "methods_and_checks": ["Plane-wave PAW DFT on slabs in the DFT code, with no zero-point terms. A learned potential proposed the structures, r²SCAN+rVV10 converged them, and any other method is a single point on those. This sort of step missed our check against measurements. Against 4 measured apparent activation energies, of silanes with silica's OH and of water with Al–CH₃, with zero-point terms added, r²SCAN+rVV10 was off by 0.27 eV on average (31% of their mean size), and too low in 2. On the same structures the error was 0.26 eV (30%) in HSE06-D3(BJ), 0.28 eV (33%) in rev-vdW-DF2, 0.48 eV (56%) in RPBE. Of 5 differences over 0.3 eV between those cases, r²SCAN+rVV10 had the right sign in 3, and was off by 0.45 eV (55%) on average. One reference was measured in supercritical CO₂, and one is our slope through two measured rates. No barrier of a metal precursor, or on a nitride, was checked. As a rough test of energies, one molecule's ligand exchanges in r²SCAN+rVV10 released this share of a whole cycle's measured heat, which includes the film's condensation: 72% for Al₂O₃. RPBE has no dispersion term, so can put a state that dispersion binds, as it does a large adsorbed molecule, far too high. The methods' agreement is therefore also counted without it."], "members": [{"member": "Al", "note": "Its own record lists a doubt. It counts from the gas bound at another site. It lies at whichever site of one amorphous patch its own search chose, so a difference from another member can be that of their sites.", "r²SCAN+rVV10": 0.81, "HSE06-D3(BJ)": 0.91, "rev-vdW-DF2": 0.84, "RPBE": 1.12, "ωB97M-V": 0.97}, {"member": "Ga", "note": "Its own record lists a doubt. It counts from the gas bound at another site. It lies at whichever site of one amorphous patch its own search chose, so a difference from another member can be that of their sites.", "r²SCAN+rVV10": 1.43, "HSE06-D3(BJ)": 1.48, "rev-vdW-DF2": 1.39, "RPBE": 1.32, "ωB97M-V": 1.61}], "agreement": {"margin": 0.03, "all methods but RPBE": {"on_each_member's_sign": {"agree": 2, "disagree": 0}, "on_each_pair's_order": {"agree": 1, "disagree": 0}}, "all methods": {"on_each_member's_sign": {"agree": 2, "disagree": 0}, "on_each_pair's_order": {"agree": 1, "disagree": 0}}, "HSE06-D3(BJ) against r²SCAN+rVV10": {"on_each_member's_sign": {"agree": 2, "disagree": 0}, "on_each_pair's_order": {"agree": 1, "disagree": 0}, "mean_difference": 0.075, "mean_absolute_difference_as_percent_of_the_mean_size": 6.7, "mean_absolute_difference_in_changes_between_members_as_percent_of_their_mean_size": 8.1}, "rev-vdW-DF2 against r²SCAN+rVV10": {"on_each_member's_sign": {"agree": 2, "disagree": 0}, "on_each_pair's_order": {"agree": 1, "disagree": 0}, "mean_difference": -0.005, "mean_absolute_difference_as_percent_of_the_mean_size": 3.1, "mean_absolute_difference_in_changes_between_members_as_percent_of_their_mean_size": 11.3}, "ωB97M-V against r²SCAN+rVV10": {"on_each_member's_sign": {"agree": 2, "disagree": 0}, "on_each_pair's_order": {"agree": 1, "disagree": 0}, "mean_difference": 0.17, "mean_absolute_difference_as_percent_of_the_mean_size": 15.2, "mean_absolute_difference_in_changes_between_members_as_percent_of_their_mean_size": 3.2}, "RPBE against r²SCAN+rVV10": {"on_each_member's_sign": {"agree": 2, "disagree": 0}, "on_each_pair's_order": {"agree": 1, "disagree": 0}, "mean_difference": 0.1, "mean_absolute_difference_as_percent_of_the_mean_size": 18.7, "mean_absolute_difference_in_changes_between_members_as_percent_of_their_mean_size": 67.7}}}, {"quantity": "the largest rise on the whole way from the reactants to the products, any desorption included, in eV", "methods_and_checks": ["Plane-wave PAW DFT on slabs in the DFT code, with no zero-point terms. A learned potential proposed the structures, r²SCAN+rVV10 converged them, and any other method is a single point on those. This sort of step missed our check against measurements. Against 4 measured apparent activation energies, of silanes with silica's OH and of water with Al–CH₃, with zero-point terms added, r²SCAN+rVV10 was off by 0.27 eV on average (31% of their mean size), and too low in 2. On the same structures the error was 0.26 eV (30%) in HSE06-D3(BJ), 0.28 eV (33%) in rev-vdW-DF2, 0.48 eV (56%) in RPBE. Of 5 differences over 0.3 eV between those cases, r²SCAN+rVV10 had the right sign in 3, and was off by 0.45 eV (55%) on average. One reference was measured in supercritical CO₂, and one is our slope through two measured rates. No barrier of a metal precursor, or on a nitride, was checked. As a rough test of energies, one molecule's ligand exchanges in r²SCAN+rVV10 released this share of a whole cycle's measured heat, which includes the film's condensation: 72% for Al₂O₃. RPBE has no dispersion term, so can put a state that dispersion binds, as it does a large adsorbed molecule, far too high. The methods' agreement is therefore also counted without it."], "members": [{"member": "Al", "note": "Its own record lists a doubt. It counts from the gas bound at another site. It lies at whichever site of one amorphous patch its own search chose, so a difference from another member can be that of their sites.", "r²SCAN+rVV10": 0.81, "HSE06-D3(BJ)": 0.91, "rev-vdW-DF2": 0.84, "RPBE": 1.12, "ωB97M-V": 0.97}, {"member": "Ga", "note": "Its own record lists a doubt. It counts from the gas bound at another site. It lies at whichever site of one amorphous patch its own search chose, so a difference from another member can be that of their sites.", "r²SCAN+rVV10": 1.43, "HSE06-D3(BJ)": 1.48, "rev-vdW-DF2": 1.39, "RPBE": 1.32, "ωB97M-V": 1.61}], "agreement": {"margin": 0.03, "all methods but RPBE": {"on_each_member's_sign": {"agree": 2, "disagree": 0}, "on_each_pair's_order": {"agree": 1, "disagree": 0}}, "all methods": {"on_each_member's_sign": {"agree": 2, "disagree": 0}, "on_each_pair's_order": {"agree": 1, "disagree": 0}}, "HSE06-D3(BJ) against r²SCAN+rVV10": {"on_each_member's_sign": {"agree": 2, "disagree": 0}, "on_each_pair's_order": {"agree": 1, "disagree": 0}, "mean_difference": 0.075, "mean_absolute_difference_as_percent_of_the_mean_size": 6.7, "mean_absolute_difference_in_changes_between_members_as_percent_of_their_mean_size": 8.1}, "rev-vdW-DF2 against r²SCAN+rVV10": {"on_each_member's_sign": {"agree": 2, "disagree": 0}, "on_each_pair's_order": {"agree": 1, "disagree": 0}, "mean_difference": -0.005, "mean_absolute_difference_as_percent_of_the_mean_size": 3.1, "mean_absolute_difference_in_changes_between_members_as_percent_of_their_mean_size": 11.3}, "ωB97M-V against r²SCAN+rVV10": {"on_each_member's_sign": {"agree": 2, "disagree": 0}, "on_each_pair's_order": {"agree": 1, "disagree": 0}, "mean_difference": 0.17, "mean_absolute_difference_as_percent_of_the_mean_size": 15.2, "mean_absolute_difference_in_changes_between_members_as_percent_of_their_mean_size": 3.2}, "RPBE against r²SCAN+rVV10": {"on_each_member's_sign": {"agree": 2, "disagree": 0}, "on_each_pair's_order": {"agree": 1, "disagree": 0}, "mean_difference": 0.1, "mean_absolute_difference_as_percent_of_the_mean_size": 18.7, "mean_absolute_difference_in_changes_between_members_as_percent_of_their_mean_size": 67.7}}}, {"quantity": "the saddle's energy from the gas, in eV", "methods_and_checks": ["Plane-wave PAW DFT on slabs in the DFT code, with no zero-point terms. A learned potential proposed the structures, r²SCAN+rVV10 converged them, and any other method is a single point on those. This sort of step missed our check against measurements. Against 4 measured apparent activation energies, of silanes with silica's OH and of water with Al–CH₃, with zero-point terms added, r²SCAN+rVV10 was off by 0.27 eV on average (31% of their mean size), and too low in 2. On the same structures the error was 0.26 eV (30%) in HSE06-D3(BJ), 0.28 eV (33%) in rev-vdW-DF2, 0.48 eV (56%) in RPBE. Of 5 differences over 0.3 eV between those cases, r²SCAN+rVV10 had the right sign in 3, and was off by 0.45 eV (55%) on average. One reference was measured in supercritical CO₂, and one is our slope through two measured rates. No barrier of a metal precursor, or on a nitride, was checked. As a rough test of energies, one molecule's ligand exchanges in r²SCAN+rVV10 released this share of a whole cycle's measured heat, which includes the film's condensation: 72% for Al₂O₃. RPBE has no dispersion term, so can put a state that dispersion binds, as it does a large adsorbed molecule, far too high. The methods' agreement is therefore also counted without it."], "members": [{"member": "Al", "note": "Its own record lists a doubt. It lies at whichever site of one amorphous patch its own search chose, so a difference from another member can be that of their sites.", "r²SCAN+rVV10": -0.12, "HSE06-D3(BJ)": 0.14, "rev-vdW-DF2": 0.06, "RPBE": 0.85, "ωB97M-V": 0.17}, {"member": "Ga", "note": "Its own record lists a doubt. It lies at whichever site of one amorphous patch its own search chose, so a difference from another member can be that of their sites.", "r²SCAN+rVV10": 0.39, "HSE06-D3(BJ)": 0.57, "rev-vdW-DF2": 0.54, "RPBE": 1.12, "ωB97M-V": 0.66}], "agreement": {"margin": 0.03, "all methods but RPBE": {"on_each_member's_sign": {"agree": 1, "disagree": 1}, "on_each_pair's_order": {"agree": 1, "disagree": 0}}, "all methods": {"on_each_member's_sign": {"agree": 1, "disagree": 1}, "on_each_pair's_order": {"agree": 1, "disagree": 0}}, "HSE06-D3(BJ) against r²SCAN+rVV10": {"on_each_member's_sign": {"agree": 1, "disagree": 1}, "on_each_pair's_order": {"agree": 1, "disagree": 0}, "mean_difference": 0.22, "mean_absolute_difference_as_percent_of_the_mean_size": 86.3, "mean_absolute_difference_in_changes_between_members_as_percent_of_their_mean_size": 15.7}, "rev-vdW-DF2 against r²SCAN+rVV10": {"on_each_member's_sign": {"agree": 1, "disagree": 1}, "on_each_pair's_order": {"agree": 1, "disagree": 0}, "mean_difference": 0.165, "mean_absolute_difference_as_percent_of_the_mean_size": 64.7, "mean_absolute_difference_in_changes_between_members_as_percent_of_their_mean_size": 5.9}, "ωB97M-V against r²SCAN+rVV10": {"on_each_member's_sign": {"agree": 1, "disagree": 1}, "on_each_pair's_order": {"agree": 1, "disagree": 0}, "mean_difference": 0.28, "mean_absolute_difference_as_percent_of_the_mean_size": 109.8, "mean_absolute_difference_in_changes_between_members_as_percent_of_their_mean_size": 3.9}, "RPBE against r²SCAN+rVV10": {"on_each_member's_sign": {"agree": 1, "disagree": 1}, "on_each_pair's_order": {"agree": 1, "disagree": 0}, "mean_difference": 0.85, "mean_absolute_difference_as_percent_of_the_mean_size": 333.3, "mean_absolute_difference_in_changes_between_members_as_percent_of_their_mean_size": 47.1}}}, {"quantity": "the adsorption energy, in eV", "methods_and_checks": ["Plane-wave PAW DFT on slabs in the DFT code, with no zero-point terms. A learned potential proposed the structures, r²SCAN+rVV10 converged them, and any other method is a single point on those. This sort of step missed our check against measurements. Against 4 measured apparent activation energies, of silanes with silica's OH and of water with Al–CH₃, with zero-point terms added, r²SCAN+rVV10 was off by 0.27 eV on average (31% of their mean size), and too low in 2. On the same structures the error was 0.26 eV (30%) in HSE06-D3(BJ), 0.28 eV (33%) in rev-vdW-DF2, 0.48 eV (56%) in RPBE. Of 5 differences over 0.3 eV between those cases, r²SCAN+rVV10 had the right sign in 3, and was off by 0.45 eV (55%) on average. One reference was measured in supercritical CO₂, and one is our slope through two measured rates. No barrier of a metal precursor, or on a nitride, was checked. As a rough test of energies, one molecule's ligand exchanges in r²SCAN+rVV10 released this share of a whole cycle's measured heat, which includes the film's condensation: 72% for Al₂O₃. RPBE has no dispersion term, so can put a state that dispersion binds, as it does a large adsorbed molecule, far too high. The methods' agreement is therefore also counted without it."], "members": [{"member": "Al", "note": "Its own record lists a doubt. It lies at whichever site of one amorphous patch its own search chose, so a difference from another member can be that of their sites.", "r²SCAN+rVV10": -0.93, "HSE06-D3(BJ)": -0.77, "rev-vdW-DF2": -0.77, "RPBE": -0.27, "ωB97M-V": -0.8}, {"member": "Ga", "note": "Its own record lists a doubt. It lies at whichever site of one amorphous patch its own search chose, so a difference from another member can be that of their sites.", "r²SCAN+rVV10": -1.04, "HSE06-D3(BJ)": -0.91, "rev-vdW-DF2": -0.85, "RPBE": -0.2, "ωB97M-V": -0.94}], "agreement": {"margin": 0.03, "all methods but RPBE": {"on_each_member's_sign": {"agree": 2, "disagree": 0}, "on_each_pair's_order": {"agree": 1, "disagree": 0}}, "all methods": {"on_each_member's_sign": {"agree": 2, "disagree": 0}, "on_each_pair's_order": {"agree": 0, "disagree": 1}}, "HSE06-D3(BJ) against r²SCAN+rVV10": {"on_each_member's_sign": {"agree": 2, "disagree": 0}, "on_each_pair's_order": {"agree": 1, "disagree": 0}, "mean_difference": 0.145, "mean_absolute_difference_as_percent_of_the_mean_size": 14.7, "mean_absolute_difference_in_changes_between_members_as_percent_of_their_mean_size": 27.3}, "rev-vdW-DF2 against r²SCAN+rVV10": {"on_each_member's_sign": {"agree": 2, "disagree": 0}, "on_each_pair's_order": {"agree": 1, "disagree": 0}, "mean_difference": 0.175, "mean_absolute_difference_as_percent_of_the_mean_size": 17.8, "mean_absolute_difference_in_changes_between_members_as_percent_of_their_mean_size": 27.3}, "ωB97M-V against r²SCAN+rVV10": {"on_each_member's_sign": {"agree": 2, "disagree": 0}, "on_each_pair's_order": {"agree": 1, "disagree": 0}, "mean_difference": 0.115, "mean_absolute_difference_as_percent_of_the_mean_size": 11.7, "mean_absolute_difference_in_changes_between_members_as_percent_of_their_mean_size": 27.3}, "RPBE against r²SCAN+rVV10": {"on_each_member's_sign": {"agree": 2, "disagree": 0}, "on_each_pair's_order": {"agree": 0, "disagree": 1}, "mean_difference": 0.75, "mean_absolute_difference_as_percent_of_the_mean_size": 76.1, "mean_absolute_difference_in_changes_between_members_as_percent_of_their_mean_size": 163.6}}}, {"quantity": "the reaction energy, in eV", "methods_and_checks": ["Plane-wave PAW DFT on slabs in the DFT code, with no zero-point terms. A learned potential proposed the structures, r²SCAN+rVV10 converged them, and any other method is a single point on those. This sort of step missed our check against measurements. Against 4 measured apparent activation energies, of silanes with silica's OH and of water with Al–CH₃, with zero-point terms added, r²SCAN+rVV10 was off by 0.27 eV on average (31% of their mean size), and too low in 2. On the same structures the error was 0.26 eV (30%) in HSE06-D3(BJ), 0.28 eV (33%) in rev-vdW-DF2, 0.48 eV (56%) in RPBE. Of 5 differences over 0.3 eV between those cases, r²SCAN+rVV10 had the right sign in 3, and was off by 0.45 eV (55%) on average. One reference was measured in supercritical CO₂, and one is our slope through two measured rates. No barrier of a metal precursor, or on a nitride, was checked. As a rough test of energies, one molecule's ligand exchanges in r²SCAN+rVV10 released this share of a whole cycle's measured heat, which includes the film's condensation: 72% for Al₂O₃. RPBE has no dispersion term, so can put a state that dispersion binds, as it does a large adsorbed molecule, far too high. The methods' agreement is therefore also counted without it."], "members": [{"member": "Al", "note": "Its own record lists a doubt. It lies at whichever site of one amorphous patch its own search chose, so a difference from another member can be that of their sites.", "r²SCAN+rVV10": -1.79, "HSE06-D3(BJ)": -1.64, "rev-vdW-DF2": -1.72, "RPBE": -1.62, "ωB97M-V": -1.69}, {"member": "Ga", "note": "Its own record lists a doubt. It lies at whichever site of one amorphous patch its own search chose, so a difference from another member can be that of their sites.", "r²SCAN+rVV10": -1.33, "HSE06-D3(BJ)": -1.12, "rev-vdW-DF2": -1.22, "RPBE": -1.12, "ωB97M-V": -1.28}], "agreement": {"margin": 0.03, "all methods but RPBE": {"on_each_member's_sign": {"agree": 2, "disagree": 0}, "on_each_pair's_order": {"agree": 1, "disagree": 0}}, "all methods": {"on_each_member's_sign": {"agree": 2, "disagree": 0}, "on_each_pair's_order": {"agree": 1, "disagree": 0}}, "HSE06-D3(BJ) against r²SCAN+rVV10": {"on_each_member's_sign": {"agree": 2, "disagree": 0}, "on_each_pair's_order": {"agree": 1, "disagree": 0}, "mean_difference": 0.18, "mean_absolute_difference_as_percent_of_the_mean_size": 11.5, "mean_absolute_difference_in_changes_between_members_as_percent_of_their_mean_size": 13.0}, "rev-vdW-DF2 against r²SCAN+rVV10": {"on_each_member's_sign": {"agree": 2, "disagree": 0}, "on_each_pair's_order": {"agree": 1, "disagree": 0}, "mean_difference": 0.09, "mean_absolute_difference_as_percent_of_the_mean_size": 5.8, "mean_absolute_difference_in_changes_between_members_as_percent_of_their_mean_size": 8.7}, "ωB97M-V against r²SCAN+rVV10": {"on_each_member's_sign": {"agree": 2, "disagree": 0}, "on_each_pair's_order": {"agree": 1, "disagree": 0}, "mean_difference": 0.075, "mean_absolute_difference_as_percent_of_the_mean_size": 4.8, "mean_absolute_difference_in_changes_between_members_as_percent_of_their_mean_size": 10.9}, "RPBE against r²SCAN+rVV10": {"on_each_member's_sign": {"agree": 2, "disagree": 0}, "on_each_pair's_order": {"agree": 1, "disagree": 0}, "mean_difference": 0.19, "mean_absolute_difference_as_percent_of_the_mean_size": 12.2, "mean_absolute_difference_in_changes_between_members_as_percent_of_their_mean_size": 8.7}}}]}